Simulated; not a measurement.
{"formula": "PtP4F12", "space_group": "I-43m", "property": "band gap", "method": {"name": "HSE06, without phonons or spin–orbit coupling, but for the values that name the coupling", "program": "dft", "known_error": "In our tests on crystals of molecules or rare-gas atoms, HSE06's gap was 2 to 4.6 eV narrower than our G₀W₀'s and 3.8 narrower than one measured band gap, though 0.3 above one edge of absorption."}, "notes": ["If this gap lies between the filled and the empty d levels of Pt, excitations within that shell can absorb light far below it.", "The change that spin–orbit coupling makes to the gap is from HSE06 made self-consistent with it."], "values": {"band_gap_eV": 6.4, "gap_type": "direct", "valence_top_at": "N", "conduction_bottom_at": "N", "least_direct_gap_eV": 6.4, "band_gap_with_spin_orbit_eV": 6.34, "least_direct_gap_with_spin_orbit_eV": 6.34}, "structure": {"cell": {"a": 8.026}, "sites": [["Pt", "2a", 0, 0, 0], ["P", "8c", 0.1598, 0.1598, 0.1598], ["F", "24g", 0.1457, 0.1457, 0.353]], "relaxed_in": "r²SCAN+rVV10", "starting_structure": "a calculated one from the Materials Project"}, "ground_state": {"method": "r²SCAN+rVV10", "program": "dft", "energy_above_hull_meV_per_atom": 18, "band_gap_eV": 5.53, "band_gap_with_spin_orbit_eV": 5.46, "magnetic_order": "none"}, "run_times": {"this_property": ["HSE06 single point with band energies, 2 runs (17 atoms, 3×3×3 k-mesh): 11 s (bands at 1 k-point) and 19 s (bands at 4 k-points) on 16 vCPUs (AMD EPYC).", "HSE06+SOC single point with band energies (17 atoms, 3×3×3 k-mesh, bands at 1 k-point): 72 s on 16 vCPUs (AMD EPYC).", "Together these used 27 vCPU-minutes."]}}